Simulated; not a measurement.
{"reaction": "InCpCl2 → InCpCl + Cl", "what": "Loss of Cl from dichloro(cyclopentadienyl)indium as a radical, in the gas", "ligands": {"Cp": "cyclopentadienyl"}, "about": "Each species is calculated as one uncharged molecule in vacuum, in its lowest form found, whatever its form in a real solid, liquid or vapour. Molecules are chosen to fill series, and some have never been made.", "series": ["Loss of Cl from MCpCl2 as a radical, in the gas", "Loss of Cl from InCl2Z as a radical, in the gas"], "method": {"program": "The DFT code, in Gaussian basis sets, with all electrons and scalar relativity (X2C).", "structures": "Shapes, conformers and spins were searched with the learned potential OrbMol-v2. The lowest few of each spin were then relaxed in PBE0-D3(BJ), which also gave the harmonic vibrations. That used x2c-TZVPPall on C and H, and the energies' basis on other atoms.", "energies": "Single points on those structures, each with a search for lower electronic states, in x2c-TZVPPall (quadruple zeta from K on) with added diffuse functions, and with no counterpoise correction. Open shells are unrestricted, and so is a singlet where that lowers it. Each species has the spin that is lowest in ωB97M-V, which is the main method. ωB97M(2) is a double hybrid.", "CCSD(T)": "On restricted Hartree–Fock orbitals, in x2c-TZVPPall, plus MP2's change on going to x2c-QZVPPall with added diffuse functions. Hf to Hg instead have cc-pwCVTZ-PP and cc-pwCVQZ-PP, with core potentials. The valence is correlated, with any shells just under it, and the rest is frozen. It isn't extrapolated to a complete basis.", "thermal_terms": "An ideal gas at 1 bar, of rigid rotors with PBE0-D3(BJ)'s unscaled harmonic vibrations. The entropy of modes under about 100 cm⁻¹ is damped by Grimme's formula. Only one conformer counts, so entropies and free energies of floppy molecules are rough. All the methods share these terms, and the spin–orbit shift.", "charges_and_bond_orders": "Intrinsic charges and spin populations come from the DFT code's own form of intrinsic atomic orbitals, and bond orders are Wiberg–Mayer indices in similar orbitals.", "spin_orbit_coupling": "Its shift is that of self-consistent two-component PBE0, in a triple-zeta basis with spin–orbit core potentials on heavy atoms. A light degenerate radical has its first-order lowering instead, and a free F, Cl or Br atom has its hydride's shift plus that lowering (an atom's from the DFT code's built-in PBE atom)."}, "check_against_measurements": "This reaction counts as unchecked, as the check had too few cases like it. On 36 measured main-group bond enthalpies (nearly all to H, halogens or alkyls, and none of them to Ga or In), ωB97M-V is off by a mean of 10 kJ/mol (3.1%), and passes the marks that were set beforehand.", "check_of_the_search": "Of 139 random reactions that were searched again, with 2.5 times the effort and other random starts, 0 of 263 species and 2 of 32 saddles came out over 4 kJ/mol lower. The largest fall in a barrier was 41 kJ/mol (13%). The reaction enthalpies moved by a mean of 0.1 kJ/mol (0.04%). That leaves out 1 whose repeat hadn't ended.", "products_less_reactants": {"enthalpy_at_298_K_kJ_per_mol": {"ωB97M-V": 364.6, "PBE0-D3(BJ)": 354.0, "r²SCAN-D4": 352.1, "ωB97M(2)": 362.9, "CCSD(T)": 353.0}, "agreement": "The 5 values agree on its sign. They span 13 kJ/mol, or 3% of ωB97M-V's.", "its_parts_kJ_per_mol": {"ωB97M-V electronic energy": 371.3, "spin–orbit shift": -3.5, "PBE0-D3(BJ) zero-point energy": -5.4, "heating to 298 K": 2.2}, "PBE0-D3(BJ)_entropy_at_298_K_J_per_mol_K": 140, "ωB97M-V_Gibbs_energy_at_1_bar_kJ_per_mol": {"298 K": 323, "500 K": 294, "700 K": 264}, "D3(BJ)_dispersion's_part_of_PBE0's_value_kJ_per_mol": 6.0}, "the_broken_bond_in_PBE0-D3(BJ)": {"ligand": "Cl", "distances_Å": {"In–Cl": 2.329}, "bond_order": 0.87, "relaxed_force_constant_N_per_m": 202, "ligand's_intrinsic_charge_e": -0.38, "ligand's_Bader_charge_e": -0.59, "electronic_energy_to_part_the_unrelaxed_fragments_kJ_per_mol": 373, "their_relaxation_afterwards_kJ_per_mol": {"the rest": -14, "the ligand": 0}}, "ceilings_on_the_rate": {"method": "A rough ceiling, as no path was searched: the equilibrium constant, times the rate at which the two products would rejoin if every collision of hard spheres 5 Å across did so, and at most kT/h. A barrier to rejoining, a change of spin or the need to line up makes the real rate lower, perhaps by powers of ten. It's the forward rate alone, in the high-pressure limit, so a small molecule at a reactor's pressure can be far slower, and a surface far faster. The rates aren't checked against measurements, and an error of 10 kJ/mol changes one 8-fold at 300 °C. The methods share their entropies, whose error can be tenfold too, and isn't in the spread.", "200 °C": {"log10_of_the_rate_per_s": {"ωB97M-V": -23.0, "PBE0-D3(BJ)": -21.8, "r²SCAN-D4": -21.6, "ωB97M(2)": -22.8, "CCSD(T)": -21.7}, "spread_across_methods_in_powers_of_ten": 1.4, "in_ωB97M-V": {"set_by": "the products' parting", "ΔH_kJ_per_mol": 365, "log10_of_the_prefactor_of_exp(−ΔH/RT)_per_s": 17.3}}, "300 °C": {"log10_of_the_rate_per_s": {"ωB97M-V": -16.0, "PBE0-D3(BJ)": -15.0, "r²SCAN-D4": -14.8, "ωB97M(2)": -15.8, "CCSD(T)": -14.9}, "spread_across_methods_in_powers_of_ten": 1.1, "in_ωB97M-V": {"set_by": "the products' parting", "ΔH_kJ_per_mol": 365, "log10_of_the_prefactor_of_exp(−ΔH/RT)_per_s": 17.3}}, "400 °C": {"log10_of_the_rate_per_s": {"ωB97M-V": -11.0, "PBE0-D3(BJ)": -10.2, "r²SCAN-D4": -10.1, "ωB97M(2)": -10.9, "CCSD(T)": -10.1}, "spread_across_methods_in_powers_of_ten": 1.0, "in_ωB97M-V": {"set_by": "the products' parting", "ΔH_kJ_per_mol": 365, "log10_of_the_prefactor_of_exp(−ΔH/RT)_per_s": 17.3}}}, "species": [{"species": "InCpCl2", "name": "dichloro(cyclopentadienyl)indium", "formula": "C5H5Cl2In", "spin": "singlet", "starts_relaxed": {"by the learned potential": 24, "by DFT, until clearly higher": 1}, "in_PBE0-D3(BJ)": {"bonds_to_the_centre": [{"ligand": "Cp", "count": 1, "binds": "by 2 of its 5 possible donor atoms", "distances_Å": {"In–C": [2.307, 2.309, 2.954, 2.956, 3.28]}, "sum_of_those_bonds'_orders": 1.02, "ligand's_intrinsic_charge_e": -0.27}, {"ligand": "Cl", "count": 1, "distances_Å": {"In–Cl": 2.309}, "bond_order": 0.92, "relaxed_force_constant_N_per_m": 215, "ligand's_intrinsic_charge_e": -0.36}, {"ligand": "Cl", "count": 1, "distances_Å": {"In–Cl": 2.329}, "bond_order": 0.87, "relaxed_force_constant_N_per_m": 202, "ligand's_intrinsic_charge_e": -0.38}], "angles_degrees": {"Cl–In–Cl": [118], "Cl–In–Cp": [119, 123]}, "centre's_charge_e": {"intrinsic": 1.01, "Bader": 1.51}, "dipole_moment_D": 3.03, "highest_filled_level_eV": -7.33, "orbital_gap_eV": 5.19, "zero_point_energy_kJ_per_mol": 223.5, "entropy_at_298_K_J_per_mol_K": 411, "strongest_harmonic_infrared_bands_[cm⁻¹,km/mol]": [[370, 77], [380, 53], [787, 119], [836, 88], [992, 54]], "atoms_Å": "In 0.000 0.000 0.000; C -3.173 0.833 -0.033; C -2.858 -0.378 -0.654; C -1.748 -0.179 -1.498; C -1.375 1.241 -1.375; C -2.282 1.818 -0.463; H -3.947 0.972 0.706; H -3.359 -1.322 -0.499; H -1.410 -0.837 -2.287; H -0.727 1.769 -2.063; H -2.266 2.847 -0.139; Cl -0.362 -0.105 2.278; Cl 2.136 -0.490 -0.789"}}, {"species": "InCpCl", "name": "chloro(cyclopentadienyl)indium", "formula": "C5H5ClIn", "spin": "doublet", "⟨S²⟩_in_ωB97M-V": 0.764, "starts_relaxed": {"by the learned potential": 24, "by DFT, until clearly higher": 2}, "in_PBE0-D3(BJ)": {"bonds_to_the_centre": [{"ligand": "Cp", "count": 1, "binds": "by 2 of its 5 possible donor atoms", "distances_Å": {"In–C": [2.466, 2.467, 2.94, 2.941, 3.192]}, "sum_of_those_bonds'_orders": 1.03, "ligand's_intrinsic_charge_e": -0.2}, {"ligand": "Cl", "count": 1, "distances_Å": {"In–Cl": 2.392}, "bond_order": 0.88, "relaxed_force_constant_N_per_m": 144, "ligand's_intrinsic_charge_e": -0.41}], "angles_degrees": {"Cl–In–Cp": [120]}, "centre's_charge_e": {"intrinsic": 0.61, "Bader": 0.92}, "centre's_intrinsic_spin_population": 0.5, "dipole_moment_D": 3.34, "highest_filled_level_eV": -5.95, "orbital_gap_eV": 2.24, "zero_point_energy_kJ_per_mol": 218.1, "entropy_at_298_K_J_per_mol_K": 385, "strongest_harmonic_infrared_bands_[cm⁻¹,km/mol]": [[312, 63], [773, 125], [999, 30], [1382, 59], [1473, 26]], "atoms_Å": "In 0.000 0.000 0.000; C -0.285 1.959 1.469; C 0.919 1.770 2.160; C 0.764 0.675 3.025; C -0.535 0.161 2.887; C -1.215 0.930 1.934; H -0.547 2.798 0.841; H 1.814 2.360 2.037; H 1.535 0.264 3.658; H -0.941 -0.690 3.413; H -2.269 0.893 1.702; Cl 1.836 -1.478 0.409"}}, {"species": "Cl", "name": "chlorine atom", "formula": "Cl", "smiles": "[Cl]", "spin": "doublet", "⟨S²⟩_in_ωB97M-V": 0.752}], "run_times": ["search over shapes, conformers and spins, with the learned potential OrbMol-v2, 2 runs (12 to 13 atoms): 51 to 77 s each on 4 vCPUs (AMD EPYC).", "PBE0-D3(BJ) relaxations and vibrations, in the DFT code, 2 runs (12 to 13 atoms): 169 to 323 s each on 8 vCPUs (AMD EPYC).", "single points in four functionals, with PBE0's charges and bond orders, in the DFT code, 2 runs (12 to 13 atoms): 95 to 121 s each on 8 vCPUs (AMD EPYC).", "PBE0-D3(BJ) relaxations and vibrations, in the DFT code (1 atoms): 5 s on 4 vCPUs (Intel Xeon).", "single points in four functionals, with PBE0's charges and bond orders, in the DFT code (1 atoms): 7 s on 4 vCPUs (Intel Xeon).", "PBE0 single points without and with spin–orbit coupling, in the DFT code, 3 runs (2 to 13 atoms): 3 to 94 s each on 4 vCPUs (AMD EPYC).", "CCSD(T) in a triple-zeta basis, and MP2 in a quadruple-zeta one, in the DFT code, 2 runs (12 to 13 atoms): 198 to 677 s each on 16 vCPUs (AMD EPYC).", "CCSD(T) in a triple-zeta basis, and MP2 in a quadruple-zeta one, in the DFT code (1 atoms): 4 s on 4 vCPUs (AMD EPYC).", "PBE0-D3(BJ) single points of the two unrelaxed fragments, in the DFT code (12 atoms): 12 s on 4 vCPUs (AMD EPYC)."]}